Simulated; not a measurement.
{"formula": "TiW", "space_group": "Amm2", "property": "phonon spectrum", "method": {"name": "harmonic phonons by finite displacements in r²SCAN", "program": "The DFT code for the forces and phonopy 4.13 for the interpolation, with our own scripts for the force constants and sums", "known_error": "In our tests on crystals that r²SCAN makes metals without moments, the entropy at 298 K was typically 2% from the measured one and at worst 13% too low (13 crystals), the highest optical frequency at Γ, without any longitudinal shift, typically 4% and at worst 14% (14), and the zone's boundary wasn't tested."}, "notes": ["The force constants are from frozen waves at 8 distinct wavevectors, on a superlattice that is at least 12 Å across.", "The electrons are smeared by 0.15 eV, which weakens any anomaly that comes from the Fermi surface.", "The sums over the modes are given whether or not the crystal survives to each temperature, and leave out anharmonicity, thermal expansion and the electrons' part.", "The k-points can move a metal's low modes far: in our tests a denser mesh raised one by half in one metal, and made a large imaginary one real in another.", "An instability that the Fermi surface causes between the calculated wavevectors could be missed, as could a weak one to a uniform strain.", "The Debye temperature is that of a Debye spectrum with the same mean frequency, and can lie far from the usual one, which rests on the sound waves.", "The dispersion's lines are in the reciprocal axes of the conventional cell, and run from Γ up to the wave that doubles the primitive cell. A point with * is interpolated, which is least sure for the lowest branches, and can make a real mode imaginary.", "Wavevectors q are in the reciprocal axes of the conventional cell.", "The values leave out spin–orbit coupling."], "structure": {"cell": {"a": 4.477, "b": 6.385, "c": 8.997}, "sites": [["Ti", "2a", 0, 0, 0], ["Ti", "2b", 0.5, 0, 0.2334], ["Ti", "4d", 0, 0.2336, 0.7402], ["W", "2a", 0, 0, 0.4856], ["W", "2b", 0.5, 0, 0.7443], ["W", "4e", 0.5, 0.2465, 0.4894]], "relaxed_in": "r²SCAN", "starting_structure": "a calculated one from the Open Quantum Materials Database"}, "values": {"has_imaginary_modes": false, "highest_frequency_cm-1": 297, "optical_frequencies_at_gamma_cm-1": [128, 129, 129, 131, 138, 142, 143, 149, 165, 177, 179, 190, 195, 210, 227, 230, 247, 261, 264, 284, 290], "frequencies_at_zone_boundary_cm-1": {"q = (0, 1/2, 1/2)": [72, 72, 85, 89, 118, 128, 130, 140, 144, 151, 156, 158, 159, 162, 199, 210, 215, 231, 240, 242, 247, 251, 263, 297], "q = (0, 0, 1)": [78, 90, 99, 101, 126, 127, 130, 134, 134, 153, 159, 166, 186, 188, 196, 208, 216, 218, 222, 233, 234, 255, 255, 275], "q = (1/2, 0, 0)": [80, 92, 104, 107, 130, 132, 133, 133, 144, 149, 152, 162, 176, 178, 194, 209, 217, 225, 239, 246, 261, 273, 274, 289], "q = (1/2, 1/2, 1/2)": [100, 106, 109, 118, 120, 123, 130, 142, 146, 150, 152, 159, 162, 163, 168, 210, 218, 226, 235, 237, 246, 256, 273, 289], "q = (1/2, 0, 1)": [112, 117, 121, 122, 128, 128, 129, 134, 138, 140, 144, 158, 182, 183, 192, 195, 207, 223, 226, 233, 247, 253, 262, 273]}, "dispersion_cm-1": {"(ζ, 0, 0)": {"ζ = 0": [0, 0, 0, 128, 129, 129, 131, 138, 142, 143, 149, 165, 177, 179, 190, 195, 210, 227, 230, 247, 261, 264, 284, 290], "ζ = 1/8*": [11, 22, 45, 128, 129, 130, 133, 137, 141, 145, 148, 164, 170, 187, 187, 201, 210, 230, 230, 245, 261, 261, 283, 291], "ζ = 1/4*": [34, 46, 85, 125, 129, 130, 133, 138, 146, 146, 150, 158, 168, 181, 190, 211, 211, 229, 239, 243, 257, 262, 279, 291], "ζ = 3/8*": [62, 72, 117, 117, 120, 131, 133, 136, 144, 149, 153, 162, 170, 177, 192, 215, 220, 221, 241, 244, 261, 267, 276, 290], "ζ = 1/2": [80, 92, 104, 107, 130, 132, 133, 133, 144, 149, 152, 162, 176, 178, 194, 209, 217, 225, 239, 246, 261, 273, 274, 289]}, "(0, ζ, 0)": {"ζ = 0": [0, 0, 0, 128, 129, 129, 131, 138, 142, 143, 149, 165, 177, 179, 190, 195, 210, 227, 230, 247, 261, 264, 284, 290], "ζ = 1/4*": [32, 32, 63, 115, 122, 130, 133, 140, 145, 146, 151, 159, 162, 177, 190, 211, 219, 223, 228, 241, 259, 264, 279, 294], "ζ = 1/2*": [65, 66, 99, 100, 111, 121, 129, 143, 146, 150, 155, 158, 160, 178, 194, 214, 214, 221, 231, 240, 250, 260, 271, 292], "ζ = 3/4*": [83, 91, 95, 99, 109, 113, 136, 142, 147, 150, 156, 162, 173, 187, 200, 202, 215, 215, 228, 239, 247, 253, 259, 282], "ζ = 1": [78, 90, 99, 101, 126, 127, 130, 134, 134, 153, 159, 166, 186, 188, 196, 208, 216, 218, 222, 233, 234, 255, 255, 275]}, "(0, 0, ζ)": {"ζ = 0": [0, 0, 0, 128, 129, 129, 131, 138, 142, 143, 149, 165, 177, 179, 190, 195, 210, 227, 230, 247, 261, 264, 284, 290], "ζ = 1/4*": [21, 21, 48, 127, 129, 130, 131, 137, 141, 144, 150, 163, 181, 181, 192, 198, 210, 221, 228, 242, 260, 261, 284, 287], "ζ = 1/2*": [42, 44, 90, 123, 129, 130, 132, 135, 135, 148, 151, 162, 184, 191, 199, 203, 208, 210, 217, 238, 251, 260, 277, 281], "ζ = 3/4*": [64, 69, 112, 118, 118, 128, 130, 132, 135, 152, 155, 163, 187, 195, 199, 207, 208, 212, 214, 238, 241, 257, 262, 277], "ζ = 1": [78, 90, 99, 101, 126, 127, 130, 134, 134, 153, 159, 166, 186, 188, 196, 208, 216, 218, 222, 233, 234, 255, 255, 275]}}, "density_of_states": {"bin_width_cm-1": 20, "percent_of_modes": [0, 1, 1, 3, 4, 8, 17, 15, 8, 7, 10, 8, 8, 7, 3]}, "mean_frequency_cm-1": 175, "mean_frequency_by_element_cm-1": {"Ti": 216, "W": 133}, "debye_temperature_of_the_mean_frequency_K": 336, "widest_gap_cm-1": 0, "zero_point_energy_meV_per_atom": 32.5, "vibrational_free_energy_meV_per_atom": {"50 K": 32, "100 K": 29, "200 K": 12, "298 K": -16, "600 K": -144, "1000 K": -374}, "vibrational_entropy_J_per_K_mol_atoms": {"50 K": 2.4, "100 K": 9.6, "200 K": 22.7, "298 K": 31.7, "600 K": 48.6, "1000 K": 61.2}, "isochoric_heat_capacity_J_per_K_mol_atoms": {"50 K": 5.9, "100 K": 15.2, "200 K": 21.7, "298 K": 23.4, "600 K": 24.5, "1000 K": 24.8}, "isochoric_specific_heat_at_298_K_J_per_g_K": 0.202, "mean_on_site_force_constant_N_per_m": {"Ti": 139, "W": 208}, "rms_displacement_along_one_axis_at_298_K_Å": {"Ti": 0.072, "W": 0.06}, "rms_displacement_along_one_axis_at_0_K_Å": {"Ti": 0.042, "W": 0.028}, "rms_displacement_by_axis_at_298_K_Å": {"Ti": {"a": 0.072, "b": 0.071, "c": 0.073}, "W": {"a": 0.059, "b": 0.059, "c": 0.061}}}, "ground_state": {"method": "r²SCAN", "program": "dft", "energy_above_hull_meV_per_atom": 45, "magnetic_order": "none"}, "notes_on_the_results": {"notes": ["The zone's boundary is listed only where a wave doubles the cell. The softest mode there has 91% of its kinetic energy on W, and moves the atoms mostly along a. W moves furthest.", "The spectrum has no gap wider than 6 cm⁻¹."]}, "run_times": {"this_property": ["r²SCAN single point (8 atoms, 720 k-points): 47 s on 4 vCPUs (Intel Xeon).", "r²SCAN single point, 92 runs: from 19 s (8 atoms, 720 k-points) to 3.9 min (32 atoms, 180 k-points) on 16 vCPUs, summing to 2.0 h.", "phonopy, phonon spectrum and thermal properties from given force constants (8 atoms): 2 s on 4 vCPUs (AMD EPYC).", "phonopy, phonon density of states from given force constants (8 atoms): 2 s on 4 vCPUs (AMD EPYC).", "phonopy, phonon dispersion from given force constants (8 atoms): 2 s on 4 vCPUs (AMD EPYC).", "Together these used 32 vCPU-hours."]}}